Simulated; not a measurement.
{"material": "amorphous Ta₀.₇Dy₀.₃O₂.₂ on GaN", "family": "amorphous insulators on GaN and silicon carbide", "design": {"channel": "GaN", "host": "Ta", "guest": "Dy", "share": 0.3, "nitrogen": 0}, "what": "one periodic stack of amorphous Ta₀.₇Dy₀.₃O₂.₂ and GaN(0001), with two interfaces", "formula": "Dy9Ga120Ta21H18N120O75", "method": "Quenched from the melt with the learned potential PET-MAD, and partly relaxed in r²SCAN (our DFT code) with the channel's inner planes held. The barriers use this stack's line-up, HSE06 edges for the channel, and dielectric-dependent PBE0 edges for the vibrating glass. The channel is two mirrored halves, whose backs are capped with hydrogen and face each other across a gap.", "check_against_measurements": {"summary": "Barriers for holes were compared with 18 photoemission values from three groups, mostly of simple oxides on GaN. A change of insulator within one group's values was 0.63 eV off, against 1.03 eV for predicting no change, but among the metal oxides alone it was hardly better than predicting no change. Barriers for electrons failed the same check (1.6 eV off, no better than no change), and oxynitrides, the interface's own dipole and the other properties are unchecked.", "properties": {"barrier for holes": {"bar": "missed, with an error in a change of 0.63 eV, where 0.5 was allowed and predicting no change gives 1.03", "least_change_taken_as_resolved": "0.65 eV"}}, "failed": {"barrier for electrons": "an error in a change of 1.63 eV, against a bar of 0.50 and 1.60 for predicting no change"}}, "caveats": ["The learned potential treated Dy as Y. DFT has Dy with its 4f shell in the core, so the edges leave out any 4f levels.", "The hybrid's gaps of these glasses can miss those of real films by about 2 eV either way. Silica's is 9.9 eV against a measured 8.9 (Afanas'ev and Stesmans, 2000), and MgO's barriers on GaN are 2.3 eV for holes and 0.1 for electrons, against a measured 1.2 and 2.8 (Supardan and colleagues, 2019)."], "caution": "Some of these results are doubtful; see the notes after them.", "against_photoemission": "This very pair wasn't compared. In the check's Ta₂O₅ on GaN, the insulator's conduction edge over the channel's valence edge is 0.78 eV above one group's measured value, and the barrier for holes is 0.44 eV above one group's measured value. This design may miss by another amount.", "quench_ps": 13.8, "barriers_ev": {"electrons": 1.44, "holes": 1.241}, "r2scan_gap_at_one_k_point_ev": 2.413, "largest_force_left_ev_angstrom": 0.082, "structure_from_learned_potential": {"lattice_angstrom": [[9.567, 5.524, 0.0], [-9.567, 5.524, 0.0], [0.0, 0.0, 45.552]], "sites_fractional": [["Ga", 0.0065, 0.5031, 0.6166], ["Ga", 0.1685, 0.8356, 0.6158], ["Ga", 0.9949, 0.9991, 0.6171], ["Ga", 0.1669, 0.328, 0.6169], ["Ga", 0.3311, 0.6659, 0.6152], ["Ga", 0.3347, 0.1671, 0.6123], ["Ga", 0.5001, 0.5004, 0.6154], ["Ga", 0.667, 0.8306, 0.6163], ["Ga", 0.501, 0.9984, 0.6144], ["Ga", 0.6657, 0.3344, 0.6135], ["Ga", 0.8328, 0.6651, 0.616], ["Ga", 0.8338, 0.1718, 0.6193], ["N", 0.167, 0.6689, 0.6011], ["N", 0.3347, 0.9989, 0.6008], ["N", 0.1639, 0.1615, 0.6013], ["N", 0.3322, 0.4987, 0.6021], ["N", 0.5006, 0.8313, 0.6024], ["N", 0.5004, 0.3364, 0.6005], ["N", 0.6668, 0.6662, 0.6013], ["N", 0.8302, 0.0021, 0.6029], ["N", 0.6676, 0.1672, 0.6017], ["N", 0.8369, 0.4995, 0.6023], ["N", 0.9995, 0.8339, 0.603], ["N", 0.0022, 0.334, 0.6032], ["Ga", 0.1664, 0.6667, 0.5587], ["Ga", 0.3333, 0.9991, 0.5583], ["Ga", 0.1654, 0.1659, 0.5588], ["Ga", 0.3329, 0.4994, 0.5592], ["Ga", 0.5004, 0.8327, 0.5591], ["Ga", 0.5003, 0.3344, 0.558], ["Ga", 0.6668, 0.6668, 0.5588], ["Ga", 0.833, 0.0008, 0.5598], ["Ga", 0.6677, 0.1666, 0.559], ["Ga", 0.8346, 0.5005, 0.5591], ["Ga", 0.0, 0.8338, 0.5595], ["Ga", 1.0, 0.3331, 0.5599], ["N", 0.0, 0.5, 0.5449], ["N", 0.1667, 0.8333, 0.5449], ["N", 0.0, 0.0, 0.5449], ["N", 0.1667, 0.3333, 0.5449], ["N", 0.3333, 0.6667, 0.5449], ["N", 0.3333, 0.1667, 0.5449], ["N", 0.5, 0.5, 0.5449], ["N", 0.6667, 0.8333, 0.5449], ["N", 0.5, 0.0, 0.5449], ["N", 0.6667, 0.3333, 0.5449], ["N", 0.8333, 0.6667, 0.5449], ["N", 0.8333, 0.1667, 0.5449], ["Ga", 0.0, 0.5, 0.5019], ["Ga", 0.1667, 0.8333, 0.5019], ["Ga", 0.0, 0.0, 0.5019], ["Ga", 0.1667, 0.3333, 0.5019], ["Ga", 0.3333, 0.6667, 0.5019], ["Ga", 0.3333, 0.1667, 0.5019], ["Ga", 0.5, 0.5, 0.5019], ["Ga", 0.6667, 0.8333, 0.5019], ["Ga", 0.5, 0.0, 0.5019], ["Ga", 0.6667, 0.3333, 0.5019], ["Ga", 0.8333, 0.6667, 0.5019], ["Ga", 0.8333, 0.1667, 0.5019], ["N", 0.1667, 0.6667, 0.4879], ["N", 0.3333, 1.0, 0.4879], ["N", 0.1667, 0.1667, 0.4879], ["N", 0.3333, 0.5, 0.4879], ["N", 0.5, 0.8333, 0.4879], ["N", 0.5, 0.3333, 0.4879], ["N", 0.6667, 0.6667, 0.4879], ["N", 0.8333, 1.0, 0.4879], ["N", 0.6667, 0.1667, 0.4879], ["N", 0.8333, 0.5, 0.4879], ["N", 0.0, 0.8333, 0.4879], ["N", 1.0, 0.3333, 0.4879], ["Ga", 0.1667, 0.6667, 0.4449], ["Ga", 0.3333, 1.0, 0.4449], ["Ga", 0.1667, 0.1667, 0.4449], ["Ga", 0.3333, 0.5, 0.4449], ["Ga", 0.5, 0.8333, 0.4449], ["Ga", 0.5, 0.3333, 0.4449], ["Ga", 0.6667, 0.6667, 0.4449], ["Ga", 0.8333, 1.0, 0.4449], ["Ga", 0.6667, 0.1667, 0.4449], ["Ga", 0.8333, 0.5, 0.4449], ["Ga", 0.0, 0.8333, 0.4449], ["Ga", 1.0, 0.3333, 0.4449], ["N", 0.0, 0.5, 0.4308], ["N", 0.1667, 0.8333, 0.4308], ["N", 0.0, 0.0, 0.4308], ["N", 0.1667, 0.3333, 0.4308], ["N", 0.3333, 0.6667, 0.4308], ["N", 0.3333, 0.1667, 0.4308], ["N", 0.5, 0.5, 0.4308], ["N", 0.6667, 0.8333, 0.4308], ["N", 0.5, 0.0, 0.4308], ["N", 0.6667, 0.3333, 0.4308], ["N", 0.8333, 0.6667, 0.4308], ["N", 0.8333, 0.1667, 0.4308], ["Ga", 0.0, 0.5, 0.3879], ["Ga", 0.1667, 0.8333, 0.3879], ["Ga", 0.0, 0.0, 0.3879], ["Ga", 0.1667, 0.3333, 0.3879], ["Ga", 0.3333, 0.6667, 0.3879], ["Ga", 0.3333, 0.1667, 0.3879], ["Ga", 0.5, 0.5, 0.3879], ["Ga", 0.6667, 0.8333, 0.3879], ["Ga", 0.5, 0.0, 0.3879], ["Ga", 0.6667, 0.3333, 0.3879], ["Ga", 0.8333, 0.6667, 0.3879], ["Ga", 0.8333, 0.1667, 0.3879], ["N", 0.1667, 0.6667, 0.3738], ["N", 0.3333, 1.0, 0.3738], ["N", 0.1667, 0.1667, 0.3738], ["N", 0.3333, 0.5, 0.3738], ["N", 0.5, 0.8333, 0.3738], ["N", 0.5, 0.3333, 0.3738], ["N", 0.6667, 0.6667, 0.3738], ["N", 0.8333, 1.0, 0.3738], ["N", 0.6667, 0.1667, 0.3738], ["N", 0.8333, 0.5, 0.3738], ["N", 0.0, 0.8333, 0.3738], ["N", 1.0, 0.3333, 0.3738], ["H", 0.3333, 1.0, 0.3514], ["H", 0.1667, 0.1667, 0.3514], ["H", 0.3333, 0.5, 0.3514], ["H", 0.5, 0.8333, 0.3514], ["H", 0.6667, 0.6667, 0.3514], ["H", 0.6667, 0.1667, 0.3514], ["H", 0.8333, 0.5, 0.3514], ["H", 0.0, 0.8333, 0.3514], ["H", 1.0, 0.3333, 0.3514], ["Ga", 0.0035, 0.508, 0.999], ["Ga", 0.1689, 0.837, 0.0023], ["Ga", 0.0044, 0.0044, 0.0018], ["Ga", 0.1724, 0.3375, 0.0007], ["Ga", 0.3355, 0.6714, 0.0006], ["Ga", 0.3368, 0.1681, 0.0023], ["Ga", 0.5068, 0.5071, 0.002], ["Ga", 0.6767, 0.8478, 0.9971], ["Ga", 0.5003, 0.0056, 0.999], ["Ga", 0.672, 0.3418, 0.9996], ["Ga", 0.8392, 0.6741, 0.0003], ["Ga", 0.8415, 0.174, 1.0], ["N", 0.169, 0.6702, 0.0149], ["N", 0.3361, 0.0024, 0.0154], ["N", 0.1702, 0.1699, 0.0151], ["N", 0.3383, 0.5064, 0.0145], ["N", 0.5053, 0.8396, 0.0126], ["N", 0.5048, 0.3374, 0.015], ["N", 0.6728, 0.6779, 0.013], ["N", 0.8393, 0.0075, 0.0148], ["N", 0.6713, 0.1722, 0.0124], ["N", 0.8377, 0.5064, 0.0145], ["N", 0.0029, 0.8381, 0.0155], ["N", 0.0072, 0.3429, 0.0135], ["Ga", 0.1665, 0.6665, 0.0572], ["Ga", 0.334, 0.0, 0.0576], ["Ga", 0.1668, 0.1668, 0.0575], ["Ga", 0.3338, 0.5009, 0.0572], ["Ga", 0.5013, 0.8344, 0.056], ["Ga", 0.5012, 0.3339, 0.0574], ["Ga", 0.6683, 0.6693, 0.0564], ["Ga", 0.8336, 0.0005, 0.057], ["Ga", 0.6673, 0.1674, 0.0562], ["Ga", 0.8343, 0.5009, 0.0569], ["Ga", 0.0001, 0.8337, 0.0576], ["Ga", 0.001, 0.335, 0.0566], ["N", 0.0, 0.5, 0.0711], ["N", 0.1667, 0.8333, 0.0711], ["N", 0.0, 0.0, 0.0711], ["N", 0.1667, 0.3333, 0.0711], ["N", 0.3333, 0.6667, 0.0711], ["N", 0.3333, 0.1667, 0.0711], ["N", 0.5, 0.5, 0.0711], ["N", 0.6667, 0.8333, 0.0711], ["N", 0.5, 0.0, 0.0711], ["N", 0.6667, 0.3333, 0.0711], ["N", 0.8333, 0.6667, 0.0711], ["N", 0.8333, 0.1667, 0.0711], ["Ga", 0.0, 0.5, 0.114], ["Ga", 0.1667, 0.8333, 0.114], ["Ga", 0.0, 0.0, 0.114], ["Ga", 0.1667, 0.3333, 0.114], ["Ga", 0.3333, 0.6667, 0.114], ["Ga", 0.3333, 0.1667, 0.114], ["Ga", 0.5, 0.5, 0.114], ["Ga", 0.6667, 0.8333, 0.114], ["Ga", 0.5, 0.0, 0.114], ["Ga", 0.6667, 0.3333, 0.114], ["Ga", 0.8333, 0.6667, 0.114], ["Ga", 0.8333, 0.1667, 0.114], ["N", 0.1667, 0.6667, 0.1281], ["N", 0.3333, 1.0, 0.1281], ["N", 0.1667, 0.1667, 0.1281], ["N", 0.3333, 0.5, 0.1281], ["N", 0.5, 0.8333, 0.1281], ["N", 0.5, 0.3333, 0.1281], ["N", 0.6667, 0.6667, 0.1281], ["N", 0.8333, 1.0, 0.1281], ["N", 0.6667, 0.1667, 0.1281], ["N", 0.8333, 0.5, 0.1281], ["N", 0.0, 0.8333, 0.1281], ["N", 1.0, 0.3333, 0.1281], ["Ga", 0.1667, 0.6667, 0.171], ["Ga", 0.3333, 1.0, 0.171], ["Ga", 0.1667, 0.1667, 0.171], ["Ga", 0.3333, 0.5, 0.171], ["Ga", 0.5, 0.8333, 0.171], ["Ga", 0.5, 0.3333, 0.171], ["Ga", 0.6667, 0.6667, 0.171], ["Ga", 0.8333, 1.0, 0.171], ["Ga", 0.6667, 0.1667, 0.171], ["Ga", 0.8333, 0.5, 0.171], ["Ga", 0.0, 0.8333, 0.171], ["Ga", 1.0, 0.3333, 0.171], ["N", 0.0, 0.5, 0.1851], ["N", 0.1667, 0.8333, 0.1851], ["N", 0.0, 0.0, 0.1851], ["N", 0.1667, 0.3333, 0.1851], ["N", 0.3333, 0.6667, 0.1851], ["N", 0.3333, 0.1667, 0.1851], ["N", 0.5, 0.5, 0.1851], ["N", 0.6667, 0.8333, 0.1851], ["N", 0.5, 0.0, 0.1851], ["N", 0.6667, 0.3333, 0.1851], ["N", 0.8333, 0.6667, 0.1851], ["N", 0.8333, 0.1667, 0.1851], ["Ga", 0.0, 0.5, 0.2281], ["Ga", 0.1667, 0.8333, 0.2281], ["Ga", 0.0, 0.0, 0.2281], ["Ga", 0.1667, 0.3333, 0.2281], ["Ga", 0.3333, 0.6667, 0.2281], ["Ga", 0.3333, 0.1667, 0.2281], ["Ga", 0.5, 0.5, 0.2281], ["Ga", 0.6667, 0.8333, 0.2281], ["Ga", 0.5, 0.0, 0.2281], ["Ga", 0.6667, 0.3333, 0.2281], ["Ga", 0.8333, 0.6667, 0.2281], ["Ga", 0.8333, 0.1667, 0.2281], ["N", 0.1667, 0.6667, 0.2421], ["N", 0.3333, 1.0, 0.2421], ["N", 0.1667, 0.1667, 0.2421], ["N", 0.3333, 0.5, 0.2421], ["N", 0.5, 0.8333, 0.2421], ["N", 0.5, 0.3333, 0.2421], ["N", 0.6667, 0.6667, 0.2421], ["N", 0.8333, 1.0, 0.2421], ["N", 0.6667, 0.1667, 0.2421], ["N", 0.8333, 0.5, 0.2421], ["N", 0.0, 0.8333, 0.2421], ["N", 1.0, 0.3333, 0.2421], ["H", 0.3333, 1.0, 0.2645], ["H", 0.1667, 0.1667, 0.2645], ["H", 0.3333, 0.5, 0.2645], ["H", 0.5, 0.8333, 0.2645], ["H", 0.6667, 0.6667, 0.2645], ["H", 0.6667, 0.1667, 0.2645], ["H", 0.8333, 0.5, 0.2645], ["H", 0.0, 0.8333, 0.2645], ["H", 1.0, 0.3333, 0.2645], ["O", 0.5157, 0.0744, 0.9029], ["O", 0.8703, 0.7475, 0.8185], ["Ta", 0.0314, 0.8606, 0.9345], ["O", 0.9484, 0.0828, 0.7284], ["O", 0.4581, 0.3118, 0.8217], ["O", 0.6466, 0.3433, 0.8607], ["O", 0.35, 0.4364, 0.9083], ["O", 0.1768, 0.5353, 0.907], ["Ta", 0.1558, 0.36, 0.8886], ["O", 0.3082, 0.8588, 0.7112], ["O", 0.9735, 0.1865, 0.7779], ["O", 0.7561, 0.0382, 0.9074], ["O", 0.7429, 0.1586, 0.7651], ["Ta", 0.5055, 0.1549, 0.6743], ["O", 0.3764, 0.1316, 0.7076], ["O", 0.7366, 0.5534, 0.7072], ["O", 0.829, 0.182, 0.6594], ["O", 0.8872, 0.1852, 0.9609], ["O", 0.7047, 0.9052, 0.9582], ["O", 0.8436, 0.4097, 0.9053], ["O", 0.841, 0.3994, 0.7364], ["O", 0.1863, 0.9928, 0.9139], ["O", 0.0051, 0.5383, 0.9583], ["Ta", 0.9124, 0.7257, 0.7209], ["Dy", 0.4705, 0.3873, 0.8712], ["O", 0.8083, 0.8099, 0.7056], ["O", 0.5093, 0.3864, 0.7565], ["O", 0.0096, 0.4881, 0.7902], ["O", 0.0863, 0.9098, 0.7135], ["O", 0.7714, 0.2365, 0.8355], ["Ta", 0.1783, 0.6649, 0.9329], ["O", 0.2544, 0.3396, 0.8586], ["O", 0.4331, 0.798, 0.7771], ["Dy", 0.5476, 0.9049, 0.9251], ["O", 0.6245, 0.6073, 0.8551], ["O", 0.355, 0.166, 0.6528], ["O", 0.309, 0.672, 0.9606], ["O", 0.9844, 0.008, 0.6576], ["O", 0.7555, 0.8659, 0.8556], ["Dy", 0.3176, 0.4841, 0.6841], ["O", 0.0254, 0.527, 0.6578], ["O", 0.7048, 0.3884, 0.9601], ["O", 0.3077, 0.6559, 0.6556], ["O", 0.9997, 0.9888, 0.9606], ["Ta", 0.7103, 0.7348, 0.8888], ["Ta", 0.2598, 0.977, 0.7358], ["O", 0.6464, 0.2116, 0.703], ["Ta", 0.3573, 0.8965, 0.7937], ["O", 0.1882, 0.3076, 0.656], ["O", 0.3112, 0.8409, 0.9176], ["O", 0.7145, 0.5754, 0.9084], ["O", 0.4285, 0.0539, 0.7614], ["O", 0.8797, 0.8686, 0.9117], ["Dy", 0.0148, 0.6781, 0.8022], ["O", 0.506, 0.5157, 0.6566], ["O", 0.4234, 0.249, 0.9115], ["O", 0.2352, 0.2929, 0.7139], ["O", 0.1859, 0.8337, 0.6563], ["Ta", 0.367, 0.3456, 0.942], ["O", 0.1584, 0.8415, 0.962], ["O", 0.1961, 0.1006, 0.7553], ["O", 0.8651, 0.6902, 0.9598], ["O", 0.4799, 0.0482, 0.8194], ["O", 0.2269, 0.7883, 0.8209], ["Ta", 0.824, 0.5237, 0.9338], ["O", 0.2633, 0.3652, 0.7796], ["Ta", 0.8578, 0.39, 0.8639], ["O", 0.555, 0.6073, 0.7994], ["O", 0.5106, 0.4908, 0.9617], ["Ta", 0.7166, 0.7579, 0.821], ["Dy", 0.814, 0.0081, 0.684], ["O", 0.6859, 0.3433, 0.7915], ["Ta", 0.7993, 0.0259, 0.7585], ["O", 0.9321, 0.5539, 0.8454], ["Dy", 0.4436, 0.7697, 0.7298], ["Ta", 0.886, 0.0593, 0.9339], ["Ta", 0.1805, 0.6917, 0.6806], ["Dy", 0.6073, 0.2605, 0.747], ["O", 0.1906, 0.8422, 0.7681], ["O", 0.9048, 0.7067, 0.7599], ["O", 0.0134, 0.6919, 0.916], ["Ta", 0.3812, 0.0582, 0.9274], ["O", 0.5179, 0.6357, 0.7076], ["O", 0.7496, 0.8939, 0.7893], ["O", 0.3525, 0.1738, 0.9618], ["O", 0.6738, 0.8136, 0.6576], ["O", 0.5023, 0.0062, 0.6558], ["Dy", 0.1782, 0.1249, 0.6806], ["Ta", 0.6094, 0.2401, 0.8244], ["O", 0.8018, 0.6388, 0.6555], ["O", 0.6433, 0.3221, 0.6545], ["Ta", 0.9349, 0.349, 0.7636], ["O", 0.2501, 0.6086, 0.7091], ["O", 0.2116, 0.326, 0.962], ["Ta", 0.664, 0.6534, 0.6804], ["O", 0.0096, 0.355, 0.8666], ["O", 0.0784, 0.3764, 0.739], ["O", 0.4794, 0.0147, 0.9591], ["Dy", 0.8313, 0.4243, 0.6863], ["O", 0.0546, 0.1946, 0.9109], ["Ta", 0.4463, 0.4179, 0.7901], ["O", 0.6691, 0.9426, 0.7275], ["O", 0.5614, 0.73, 0.9048], ["O", 0.0128, 0.6386, 0.705], ["Ta", 0.1371, 0.234, 0.7498]]}, "structure_after_r2scan": {"lattice_angstrom": [[9.567, 5.524, 0.0], [-9.567, 5.524, 0.0], [0.0, 0.0, 45.552]], "sites_fractional": [["Ga", 0.0032, 0.4982, 0.6163], ["Ga", 0.166, 0.8305, 0.6158], ["Ga", 0.9921, 0.995, 0.6172], ["Ga", 0.1646, 0.3235, 0.6167], ["Ga", 0.3277, 0.6608, 0.6153], ["Ga", 0.3318, 0.1627, 0.6125], ["Ga", 0.4975, 0.4968, 0.6151], ["Ga", 0.6638, 0.8259, 0.6166], ["Ga", 0.4985, 0.9943, 0.614], ["Ga", 0.6628, 0.33, 0.6141], ["Ga", 0.8303, 0.6621, 0.6155], ["Ga", 0.8318, 0.1682, 0.6196], ["N", 0.1644, 0.6644, 0.601], ["N", 0.3322, 0.9949, 0.6007], ["N", 0.1616, 0.1572, 0.6012], ["N", 0.3296, 0.4946, 0.602], ["N", 0.4977, 0.8268, 0.6024], ["N", 0.4981, 0.3322, 0.6008], ["N", 0.6639, 0.6628, 0.601], ["N", 0.8273, 0.9983, 0.6032], ["N", 0.6656, 0.1638, 0.6018], ["N", 0.8335, 0.4954, 0.6023], ["N", 0.9978, 0.8307, 0.6028], ["N", 0.9999, 0.3296, 0.6031], ["Ga", 0.1662, 0.6664, 0.5587], ["Ga", 0.3329, 0.9988, 0.5583], ["Ga", 0.1651, 0.1654, 0.5588], ["Ga", 0.3325, 0.499, 0.5592], ["Ga", 0.5, 0.8321, 0.5591], ["Ga", 0.5001, 0.334, 0.5582], ["Ga", 0.6664, 0.6666, 0.5587], ["Ga", 0.8325, 0.0004, 0.56], ["Ga", 0.6677, 0.1664, 0.5591], ["Ga", 0.8341, 0.4998, 0.5592], ["Ga", 1.0, 0.8337, 0.5596], ["Ga", 0.9997, 0.3325, 0.5599], ["N", 0.0, 0.5, 0.5449], ["N", 0.1667, 0.8333, 0.5449], ["N", 0.0, 0.0, 0.5449], ["N", 0.1667, 0.3333, 0.5449], ["N", 0.3333, 0.6667, 0.5449], ["N", 0.3333, 0.1667, 0.5449], ["N", 0.5, 0.5, 0.5449], ["N", 0.6667, 0.8333, 0.5449], ["N", 0.5, 0.0, 0.5449], ["N", 0.6667, 0.3333, 0.5449], ["N", 0.8333, 0.6667, 0.5449], ["N", 0.8333, 0.1667, 0.5449], ["Ga", 0.0, 0.5, 0.5019], ["Ga", 0.1667, 0.8333, 0.5019], ["Ga", 0.0, 0.0, 0.5019], ["Ga", 0.1667, 0.3333, 0.5019], ["Ga", 0.3333, 0.6667, 0.5019], ["Ga", 0.3333, 0.1667, 0.5019], ["Ga", 0.5, 0.5, 0.5019], ["Ga", 0.6667, 0.8333, 0.5019], ["Ga", 0.5, 0.0, 0.5019], ["Ga", 0.6667, 0.3333, 0.5019], ["Ga", 0.8333, 0.6667, 0.5019], ["Ga", 0.8333, 0.1667, 0.5019], ["N", 0.1667, 0.6667, 0.4879], ["N", 0.3333, 1.0, 0.4879], ["N", 0.1667, 0.1667, 0.4879], ["N", 0.3333, 0.5, 0.4879], ["N", 0.5, 0.8333, 0.4879], ["N", 0.5, 0.3333, 0.4879], ["N", 0.6667, 0.6667, 0.4879], ["N", 0.8333, 1.0, 0.4879], ["N", 0.6667, 0.1667, 0.4879], ["N", 0.8333, 0.5, 0.4879], ["N", 0.0, 0.8333, 0.4879], ["N", 1.0, 0.3333, 0.4879], ["Ga", 0.1667, 0.6667, 0.4449], ["Ga", 0.3333, 1.0, 0.4449], ["Ga", 0.1667, 0.1667, 0.4449], ["Ga", 0.3333, 0.5, 0.4449], ["Ga", 0.5, 0.8333, 0.4449], ["Ga", 0.5, 0.3333, 0.4449], ["Ga", 0.6667, 0.6667, 0.4449], ["Ga", 0.8333, 1.0, 0.4449], ["Ga", 0.6667, 0.1667, 0.4449], ["Ga", 0.8333, 0.5, 0.4449], ["Ga", 0.0, 0.8333, 0.4449], ["Ga", 1.0, 0.3333, 0.4449], ["N", 0.0, 0.5, 0.4308], ["N", 0.1667, 0.8333, 0.4308], ["N", 0.0, 0.0, 0.4308], ["N", 0.1667, 0.3333, 0.4308], ["N", 0.3333, 0.6667, 0.4308], ["N", 0.3333, 0.1667, 0.4308], ["N", 0.5, 0.5, 0.4308], ["N", 0.6667, 0.8333, 0.4308], ["N", 0.5, 0.0, 0.4308], ["N", 0.6667, 0.3333, 0.4308], ["N", 0.8333, 0.6667, 0.4308], ["N", 0.8333, 0.1667, 0.4308], ["Ga", 0.0, 0.5, 0.3879], ["Ga", 0.1667, 0.8333, 0.3879], ["Ga", 0.0, 0.0, 0.3879], ["Ga", 0.1667, 0.3333, 0.3879], ["Ga", 0.3333, 0.6667, 0.3879], ["Ga", 0.3333, 0.1667, 0.3879], ["Ga", 0.5, 0.5, 0.3879], ["Ga", 0.6667, 0.8333, 0.3879], ["Ga", 0.5, 0.0, 0.3879], ["Ga", 0.6667, 0.3333, 0.3879], ["Ga", 0.8333, 0.6667, 0.3879], ["Ga", 0.8333, 0.1667, 0.3879], ["N", 0.1667, 0.6667, 0.3738], ["N", 0.3333, 1.0, 0.3738], ["N", 0.1667, 0.1667, 0.3738], ["N", 0.3333, 0.5, 0.3738], ["N", 0.5, 0.8333, 0.3738], ["N", 0.5, 0.3333, 0.3738], ["N", 0.6667, 0.6667, 0.3738], ["N", 0.8333, 1.0, 0.3738], ["N", 0.6667, 0.1667, 0.3738], ["N", 0.8333, 0.5, 0.3738], ["N", 0.0, 0.8333, 0.3738], ["N", 1.0, 0.3333, 0.3738], ["H", 0.3333, 1.0, 0.3514], ["H", 0.1667, 0.1667, 0.3514], ["H", 0.3333, 0.5, 0.3514], ["H", 0.5, 0.8333, 0.3514], ["H", 0.6667, 0.6667, 0.3514], ["H", 0.6667, 0.1667, 0.3514], ["H", 0.8333, 0.5, 0.3514], ["H", 0.0, 0.8333, 0.3514], ["H", 1.0, 0.3333, 0.3514], ["Ga", 0.0016, 0.5066, 0.9991], ["Ga", 0.1676, 0.8367, 0.0017], ["Ga", 0.0024, 0.003, 0.0013], ["Ga", 0.1706, 0.3358, 0.0006], ["Ga", 0.3333, 0.67, 0.0001], ["Ga", 0.3353, 0.1669, 0.0024], ["Ga", 0.5044, 0.5051, 0.0015], ["Ga", 0.6741, 0.8458, 0.9972], ["Ga", 0.4984, 0.0039, 0.9991], ["Ga", 0.6703, 0.3401, 0.9998], ["Ga", 0.8374, 0.6724, 0.0001], ["Ga", 0.8397, 0.1727, 0.9997], ["N", 0.1675, 0.6698, 0.0145], ["N", 0.3345, 0.0013, 0.0153], ["N", 0.1684, 0.1683, 0.0149], ["N", 0.3367, 0.5052, 0.0142], ["N", 0.5032, 0.8379, 0.0125], ["N", 0.5034, 0.3365, 0.0148], ["N", 0.6708, 0.6758, 0.0127], ["N", 0.8377, 0.0061, 0.0145], ["N", 0.6696, 0.1707, 0.0124], ["N", 0.8362, 0.5053, 0.0144], ["N", 0.0014, 0.837, 0.0151], ["N", 0.0054, 0.3414, 0.0133], ["Ga", 0.1665, 0.6666, 0.057], ["Ga", 0.3337, 0.9999, 0.0576], ["Ga", 0.1665, 0.1666, 0.0574], ["Ga", 0.3336, 0.5009, 0.057], ["Ga", 0.5009, 0.834, 0.056], ["Ga", 0.501, 0.3338, 0.0573], ["Ga", 0.6678, 0.6689, 0.0563], ["Ga", 0.8335, 0.0004, 0.0569], ["Ga", 0.667, 0.1672, 0.0562], ["Ga", 0.8341, 0.5008, 0.0569], ["Ga", 0.0, 0.8337, 0.0574], ["Ga", 0.0008, 0.3348, 0.0565], ["N", 0.0, 0.5, 0.0711], ["N", 0.1667, 0.8333, 0.0711], ["N", 0.0, 0.0, 0.0711], ["N", 0.1667, 0.3333, 0.0711], ["N", 0.3333, 0.6667, 0.0711], ["N", 0.3333, 0.1667, 0.0711], ["N", 0.5, 0.5, 0.0711], ["N", 0.6667, 0.8333, 0.0711], ["N", 0.5, 0.0, 0.0711], ["N", 0.6667, 0.3333, 0.0711], ["N", 0.8333, 0.6667, 0.0711], ["N", 0.8333, 0.1667, 0.0711], ["Ga", 0.0, 0.5, 0.114], ["Ga", 0.1667, 0.8333, 0.114], ["Ga", 0.0, 0.0, 0.114], ["Ga", 0.1667, 0.3333, 0.114], ["Ga", 0.3333, 0.6667, 0.114], ["Ga", 0.3333, 0.1667, 0.114], ["Ga", 0.5, 0.5, 0.114], ["Ga", 0.6667, 0.8333, 0.114], ["Ga", 0.5, 0.0, 0.114], ["Ga", 0.6667, 0.3333, 0.114], ["Ga", 0.8333, 0.6667, 0.114], ["Ga", 0.8333, 0.1667, 0.114], ["N", 0.1667, 0.6667, 0.1281], ["N", 0.3333, 1.0, 0.1281], ["N", 0.1667, 0.1667, 0.1281], ["N", 0.3333, 0.5, 0.1281], ["N", 0.5, 0.8333, 0.1281], ["N", 0.5, 0.3333, 0.1281], ["N", 0.6667, 0.6667, 0.1281], ["N", 0.8333, 1.0, 0.1281], ["N", 0.6667, 0.1667, 0.1281], ["N", 0.8333, 0.5, 0.1281], ["N", 0.0, 0.8333, 0.1281], ["N", 1.0, 0.3333, 0.1281], ["Ga", 0.1667, 0.6667, 0.171], ["Ga", 0.3333, 1.0, 0.171], ["Ga", 0.1667, 0.1667, 0.171], ["Ga", 0.3333, 0.5, 0.171], ["Ga", 0.5, 0.8333, 0.171], ["Ga", 0.5, 0.3333, 0.171], ["Ga", 0.6667, 0.6667, 0.171], ["Ga", 0.8333, 1.0, 0.171], ["Ga", 0.6667, 0.1667, 0.171], ["Ga", 0.8333, 0.5, 0.171], ["Ga", 0.0, 0.8333, 0.171], ["Ga", 1.0, 0.3333, 0.171], ["N", 0.0, 0.5, 0.1851], ["N", 0.1667, 0.8333, 0.1851], ["N", 0.0, 0.0, 0.1851], ["N", 0.1667, 0.3333, 0.1851], ["N", 0.3333, 0.6667, 0.1851], ["N", 0.3333, 0.1667, 0.1851], ["N", 0.5, 0.5, 0.1851], ["N", 0.6667, 0.8333, 0.1851], ["N", 0.5, 0.0, 0.1851], ["N", 0.6667, 0.3333, 0.1851], ["N", 0.8333, 0.6667, 0.1851], ["N", 0.8333, 0.1667, 0.1851], ["Ga", 0.0, 0.5, 0.2281], ["Ga", 0.1667, 0.8333, 0.2281], ["Ga", 0.0, 0.0, 0.2281], ["Ga", 0.1667, 0.3333, 0.2281], ["Ga", 0.3333, 0.6667, 0.2281], ["Ga", 0.3333, 0.1667, 0.2281], ["Ga", 0.5, 0.5, 0.2281], ["Ga", 0.6667, 0.8333, 0.2281], ["Ga", 0.5, 0.0, 0.2281], ["Ga", 0.6667, 0.3333, 0.2281], ["Ga", 0.8333, 0.6667, 0.2281], ["Ga", 0.8333, 0.1667, 0.2281], ["N", 0.1667, 0.6667, 0.2421], ["N", 0.3333, 1.0, 0.2421], ["N", 0.1667, 0.1667, 0.2421], ["N", 0.3333, 0.5, 0.2421], ["N", 0.5, 0.8333, 0.2421], ["N", 0.5, 0.3333, 0.2421], ["N", 0.6667, 0.6667, 0.2421], ["N", 0.8333, 1.0, 0.2421], ["N", 0.6667, 0.1667, 0.2421], ["N", 0.8333, 0.5, 0.2421], ["N", 0.0, 0.8333, 0.2421], ["N", 1.0, 0.3333, 0.2421], ["H", 0.3333, 1.0, 0.2645], ["H", 0.1667, 0.1667, 0.2645], ["H", 0.3333, 0.5, 0.2645], ["H", 0.5, 0.8333, 0.2645], ["H", 0.6667, 0.6667, 0.2645], ["H", 0.6667, 0.1667, 0.2645], ["H", 0.8333, 0.5, 0.2645], ["H", 0.0, 0.8333, 0.2645], ["H", 1.0, 0.3333, 0.2645], ["O", 0.5061, 0.0659, 0.9034], ["O", 0.8447, 0.7178, 0.8165], ["Ta", 0.0233, 0.8544, 0.9342], ["O", 0.934, 0.0657, 0.7284], ["O", 0.4416, 0.2861, 0.8225], ["O", 0.6361, 0.3285, 0.8607], ["O", 0.3417, 0.4268, 0.9077], ["O", 0.1686, 0.5264, 0.9067], ["Ta", 0.1471, 0.3496, 0.8883], ["O", 0.2989, 0.8435, 0.7106], ["O", 0.9554, 0.1641, 0.7781], ["O", 0.7455, 0.0294, 0.907], ["O", 0.7246, 0.1372, 0.7653], ["Ta", 0.4978, 0.1422, 0.6745], ["O", 0.3667, 0.1161, 0.7078], ["O", 0.7268, 0.5353, 0.7053], ["O", 0.8267, 0.1791, 0.66], ["O", 0.8784, 0.1795, 0.9603], ["O", 0.6981, 0.8981, 0.9579], ["O", 0.8371, 0.4024, 0.9054], ["O", 0.8263, 0.3781, 0.7369], ["O", 0.177, 0.9842, 0.913], ["O", 0.0008, 0.5333, 0.9583], ["Ta", 0.9014, 0.7061, 0.7202], ["Dy", 0.4576, 0.3716, 0.8711], ["O", 0.8, 0.7954, 0.7056], ["O", 0.488, 0.3619, 0.757], ["O", 0.9919, 0.4688, 0.7913], ["O", 0.0755, 0.8891, 0.7127], ["O", 0.764, 0.2253, 0.8353], ["Ta", 0.1716, 0.6566, 0.9325], ["O", 0.2432, 0.3266, 0.858], ["O", 0.4176, 0.7772, 0.7769], ["Dy", 0.5375, 0.896, 0.9253], ["O", 0.6081, 0.5914, 0.856], ["O", 0.3477, 0.1547, 0.653], ["O", 0.3064, 0.6691, 0.96], ["O", 0.9775, 0.0005, 0.6577], ["O", 0.7458, 0.8491, 0.8548], ["Dy", 0.3103, 0.4715, 0.6843], ["O", 0.0178, 0.5134, 0.6573], ["O", 0.699, 0.3817, 0.96], ["O", 0.2999, 0.6433, 0.6556], ["O", 0.9933, 0.9845, 0.9601], ["Ta", 0.7004, 0.7247, 0.889], ["Ta", 0.2467, 0.9589, 0.7355], ["O", 0.6358, 0.1905, 0.7034], ["Ta", 0.3458, 0.8788, 0.7937], ["O", 0.184, 0.2967, 0.6555], ["O", 0.3025, 0.8316, 0.9165], ["O", 0.7088, 0.5675, 0.9086], ["O", 0.4147, 0.0349, 0.7616], ["O", 0.8712, 0.8615, 0.9115], ["Dy", 0.0018, 0.6624, 0.802], ["O", 0.4993, 0.5069, 0.656], ["O", 0.4115, 0.2379, 0.9115], ["O", 0.2186, 0.2796, 0.7139], ["O", 0.1783, 0.8206, 0.6561], ["Ta", 0.359, 0.3386, 0.9419], ["O", 0.1574, 0.8424, 0.9613], ["O", 0.1804, 0.0812, 0.7537], ["O", 0.8616, 0.6853, 0.9596], ["O", 0.473, 0.0287, 0.8194], ["O", 0.2129, 0.7737, 0.8208], ["Ta", 0.8183, 0.5165, 0.9338], ["O", 0.2428, 0.3382, 0.7805], ["Ta", 0.8476, 0.379, 0.8639], ["O", 0.5325, 0.5808, 0.8], ["O", 0.5038, 0.4845, 0.9612], ["Ta", 0.6956, 0.7343, 0.8208], ["Dy", 0.8054, 0.9968, 0.6842], ["O", 0.6708, 0.3244, 0.7916], ["Ta", 0.7825, 0.0054, 0.7587], ["O", 0.92, 0.5425, 0.8454], ["Dy", 0.4327, 0.7547, 0.7298], ["Ta", 0.8751, 0.0512, 0.9338], ["Ta", 0.1712, 0.6774, 0.6804], ["Dy", 0.5912, 0.2412, 0.7471], ["O", 0.1794, 0.8239, 0.7676], ["O", 0.8956, 0.6863, 0.759], ["O", 0.0078, 0.6853, 0.9159], ["Ta", 0.3705, 0.0478, 0.9277], ["O", 0.5093, 0.6236, 0.7075], ["O", 0.7284, 0.8694, 0.7886], ["O", 0.3455, 0.1675, 0.9618], ["O", 0.6663, 0.806, 0.6578], ["O", 0.4969, 0.9966, 0.6552], ["Dy", 0.1713, 0.1144, 0.6808], ["Ta", 0.5977, 0.2218, 0.8248], ["O", 0.7968, 0.6403, 0.6546], ["O", 0.638, 0.3102, 0.6551], ["Ta", 0.9165, 0.3277, 0.7652], ["O", 0.2389, 0.5923, 0.7089], ["O", 0.2039, 0.3204, 0.9617], ["Ta", 0.6572, 0.6417, 0.6803], ["O", 0.0019, 0.3474, 0.8663], ["O", 0.0617, 0.3585, 0.7405], ["O", 0.4717, 0.0058, 0.9592], ["Dy", 0.8265, 0.3977, 0.687], ["O", 0.0436, 0.1844, 0.9103], ["Ta", 0.4256, 0.3909, 0.7911], ["O", 0.6565, 0.9264, 0.7268], ["O", 0.5523, 0.7222, 0.9047], ["O", 0.001, 0.6181, 0.7043], ["Ta", 0.1193, 0.2142, 0.7497]]}, "definitions": "The barrier for holes is the channel's valence edge less the insulator's, and that for electrons is the insulator's conduction edge less the channel's. By our own rule, the glass's valence edge passes over one filled level for every 20 anions, which in oxides usually puts it 0.2 to 0.7 eV under the highest, and with nitrogen can put it further. Its conduction edge passes over up to as many empty levels that are spread over fewer than ten atoms.", "notes_on_the_results": {"known_limit": "Against 12 measured cases on GaN and SiC, ten of this method's conduction edges were within about 0.8 eV, as often high as low. MgO's was about 3 eV too low, and that of an oxide of Al and Ti 1.5 eV too high. So a change in the barrier for electrons between insulators was no better than predicting none. Where our DFT code holds a lanthanide's 4f shell in the core, it uses pslibrary's PAW files with an added f projector. That projector was set by agreement with VASP, so a repeat in VASP isn't wholly independent. "}, "run_times": ["r²SCAN and HSE06 on the channel's crystal in our DFT code (4 atoms): 11 s on 16 vCPUs (Intel Xeon).", "melt, quench and vibrations of the glass with PET-MAD, 6 runs (96 atoms): 2,187 to 2,338 s each on 4 vCPUs (AMD EPYC).", "r²SCAN relaxation of the glass in our DFT code, 6 runs (96 atoms): 128 to 1,449 s each on 16 vCPUs (AMD EPYC, Intel Xeon).", "levels of the glass in our DFT code, once with HSE06 and twice with dielectric-dependent PBE0, 6 runs (96 atoms): 197 to 603 s each on 16 vCPUs (AMD EPYC, Intel Xeon).", "melt and quench of the insulator on the channel with PET-MAD, 10 runs (273 atoms): 605 to 2,286 s each on 16 vCPUs (AMD EPYC, Intel Xeon).", "r²SCAN relaxation of the stack in our DFT code, 10 runs (363 atoms): 354 to 879 s each on 16 vCPUs (AMD EPYC, Intel Xeon)."]}